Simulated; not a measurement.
{"subject": "A step of wet etching: the Si–H bond of SiH₂(CH₃)–H, attacked in water by HO₂⁻, as an oxidant, with 3 further water molecules", "context": "The cluster is a free molecule that stands for one site of hydrogen-rich SiC or SiCO, with no lattice to hold it. The etchant is met in the SC-1 clean. Clusters and etchants are crossed systematically, so this needn't be a workable etch, and one step's rate isn't a film's etch rate.", "cluster_smiles": "C[SiH2:1][H:2]", "etchant_smiles": "[O-:3][OH:4]", "numbered_atoms": "1 is the centre, 2 leaves it, and 3 or an atom like it attacks, and parts from 4. Protons on N, O, S and halogens are free to move, so the names are of the starting forms.", "total_charge": -1, "method": {"search": "A learned potential (OrbMol-v2), with a correction for the solvent that we fitted to DFT, searched at random for the complexes, intermediates and saddles, with protons passing directly or by way of the other molecules. It kept only paths on which the named etchant breaks the named bond, though a water may bind the centre too, and which leave the cluster's other bonds whole. So an attack by another of the molecules, on another bond or on a capping group may be faster. Most of that search ran on a quicker network that we taught to copy the potential, which then refined the lowest. All structures are closed shells, so no path by way of radicals, or of the solid's own electrons and holes, was searched.", "structures_and_vibrations": "B3LYP-D4 in PySCF, in a C-PCM continuum of water with SMD's radii (but at least 2 Å for metals), then converged the lowest candidates, followed each saddle downhill to both its ends by relaxations in short steps, and gave the vibrations, by differences of its forces. Its basis is def2-SVP on H to F, and def2-TZVP on heavier atoms without the main groups' f functions, with diffuse functions on N, chalcogens and halogens. Every structure, vibration and energy here is from DFT or beyond. ", "energies": "Final energies are single points by PySCF, in the def2-TZVPD basis with density fitting, in SMD's continuum of water at 25 °C, with SMD18's radii for Br and I and at least 2 Å for each metal. Elements past Kr have def2's scalar-relativistic core potentials, and there is no other relativity, no spin–orbit coupling and no counterpoise correction. The second continuum is C-PCM, with 1.2 times the van der Waals radii (1.32 Å for H, and at least 2.4 Å for metals) and no surface tensions. The values in a vacuum are on the same structures. There most ions with two or more negative charges don't bind their last electrons, which only the basis holds in. CCSD(T) is a composite estimate of its basis limit in a vacuum, with ωB97M-V's solvation energy added: Hartree–Fock in quadruple zeta, MP2's correlation extrapolated from triple and quadruple zeta (both by PySCF), and Psi4's DLPNO-CCSD(T) less its local MP2 in triple zeta, with its normal cut-offs, but for a tight one on pairs and looser ones on triples. The bases are jun-cc-pV(n+d)Z for H, B to F and Al to Cl, cc-pwCVnZ for the d block, and aug-cc-pwCVnZ less its highest diffuse shell for the heavier p block, with core potentials from Cu on. The d block's outer cores and the heavier p block's d shells are correlated, and other cores are frozen. On 14 small reactions of ours, the local approximation was 0.014 eV (0.6% of their mean size) from canonical CCSD(T) on average, and at most 0.04 eV (3%), and bound every complex a little too weakly.", "charges_and_bond_orders": "Charges, Wiberg's bond orders (both in intrinsic atomic orbitals) and frontier levels are ωB97M-V's in SMD. Atoms are numbered by their lines in that point's own structure, and angles are in degrees.", "free_energies": "A free energy adds to each method's energy the zero-point and thermal terms of a rigid rotor and harmonic oscillator, with Grimme's free-rotor entropy for soft modes, at 1 mol/L. Each state is the lowest arrangement that was found for it, with no symmetry number or entropy of conformers, so values are for one bond. Changes of conformer and of hydrogen bonds, the moves of protons away from an intermediate's centre or within the reactants' and products' complexes, and a metal's uptake of water are all taken to be fast.", "barriers_and_rates": "The barrier is the largest rise in free energy along the path, from the separate reactants, their complex, or any intermediate that is reached before that rise's top. B3LYP-D4, with estimated thermal terms, judges which minima off the path are so reached. But where such a minimum seemed deep enough to raise the barrier, and its way in lay within about 30 kJ/mol of that top, ωB97M-V at 25 °C settles it for all methods. Every method's barrier is along the path that is lowest by ωB97M-V, which needn't be its own lowest. Rates are Eyring's, with no tunnelling or recrossing. The continuum is that of pure water at 25 °C at every temperature, which is a rough stand-in for a hot or concentrated bath, and its own entropy is counted in the energy. Bringing molecules together costs a gas's entropy here, so a barrier from the separate reactants probably grows too fast with temperature, by roughly 15 kJ/mol in 100 K, and these rates give no reliable activation energy."}, "known_errors": "These calculations missed their check against measurements, in every method. On 31 measured rates of molecules in water, ωB97M-V's barriers are 13 kJ/mol (17%) off on average, which is over a hundredfold in rate. It orders 49 of 53 clearly different pairs of molecules' rates rightly, but its differences are about as far off as the measured ones are large. Against 19 etch rates of Si, Ge and their compounds, each taken as one site's barrier, it's 27 kJ/mol (30%) off, and orders only 16 of 21 clear pairs rightly, so it doesn't predict selectivities. Its 22 activation energies are 30 kJ/mol (51%) too low on average. No molecule tested an oxidation, fluoride's attack on Si, or any bond of Si or Ge but Si–O, and nothing tested HfO₂, ZrO₂, a low-k film or any III–V compound but AlN. For Si–Si and Si–H bonds, ωB97M-V's barriers are 4 kJ/mol (5%) off on average against five etch rates of silicon, in baths with no oxidant. In our oxidations by peroxides, ωB97M-V is on average 14 kJ/mol (about 12% of the barrier) above CCSD(T) at 100 highest saddles whose O–O is over 1.7 Å, by up to 49, but on average level with it at 292 shorter ones. So a barrier with a long O–O is probably too high, and its choice between two mechanisms with unlike O–O lengths is unreliable. The products' complex is the lowest oxidised form that was found, which may lie further steps beyond the last saddle. In our own tests, three new searches in place of the one, with an earlier and less thorough way of following them up, moved 102 barriers by 4 kJ/mol (6%) on average, 13 of them by over 10, and by at most 26. Converging and vibrating the structures again in a triple-zeta basis on every atom moved 21 smaller cases' barriers by 1.2 kJ/mol (1.4%) on average, and by at most 4. The forces leave out the grid's response. Adding it, on a finer grid, moved 34 structures' free energies by 0.3 kJ/mol on average (0.4% of a typical barrier), and by at most 3.", "separate_reactants": {"about": "The zero of every level is the cluster alone at 1 mol/L, and the etchant together with its waters at 1 mol/L, each in the continuum. The etchant's waters are arranged as in a further search, for forms with fewer hydrogen bonds, whose softer vibrations lower the free energy. ", "cluster": {"centre": "Si2", "centre's_charge": 0.82, "centre's_neighbours": [{"atoms": "Si2–H6", "group": "H, which leaves", "length_ang": 1.488, "bond_order": 0.95, "charge": -0.17}, {"atoms": "Si2–C1", "group": "CH₃", "length_ang": 1.869, "bond_order": 0.91, "charge": -0.89, "angle_from_the_leaving_atom": 111}, {"atoms": "Si2–H7", "group": "H", "length_ang": 1.488, "bond_order": 0.95, "charge": -0.17, "angle_from_the_leaving_atom": 108}, {"atoms": "Si2–H8", "group": "H", "length_ang": 1.488, "bond_order": 0.95, "charge": -0.17, "angle_from_the_leaving_atom": 108}], "highest_filled_eV": -11.282, "lowest_empty_eV": 1.34}, "etchant_with_its_waters": {"molecules": "HO₂⁻ + 3 H₂O", "highest_filled_eV": -8.871, "imaginary_modes_counted_as_real_per_cm": ["54i"]}}, "mechanism": "oxidation in several steps", "lowest_path_found": [{"point": "the reactants' complex", "molecules": "SiCH₆ + HO₂⁻ + 3 H₂O", "free_energy_at_25_C_kJ_per_mol": {"ωB97M-V": 32.8, "PBE0-D3(BJ)": 31.5, "r²SCAN-D4": 32.0, "LC-ωPBE-D3(BJ)": 33.4, "CCSD(T)": 33.1, "ωB97M-V in C-PCM": 40.2}, "energy_without_thermal_terms_by_ωB97M-V_kJ_per_mol": -15.7, "centre": "Si2", "centre's_charge": 0.81, "centre's_neighbours": [{"atoms": "Si2–H3", "group": "H, which leaves", "length_ang": 1.488, "bond_order": 0.94, "charge": -0.16}, {"atoms": "Si2–C1", "group": "CH₃", "length_ang": 1.868, "bond_order": 0.91, "charge": -0.88, "angle_from_the_leaving_atom": 111}, {"atoms": "Si2–H12", "group": "H", "length_ang": 1.489, "bond_order": 0.93, "charge": -0.17, "angle_from_the_leaving_atom": 107}, {"atoms": "Si2–H13", "group": "H", "length_ang": 1.486, "bond_order": 0.95, "charge": -0.16, "angle_from_the_leaving_atom": 108}]}, {"point": "saddle 1", "what": "Between the two ends of its descents, Si2–O4 forms.", "unstable_mode_per_cm": "75i", "that_mode_mostly_changes": ["Si2–O4"], "free_energy_at_25_C_kJ_per_mol": {"ωB97M-V": 51.8, "PBE0-D3(BJ)": 54.1, "r²SCAN-D4": 50.2, "LC-ωPBE-D3(BJ)": 58.6, "CCSD(T)": 56.1, "ωB97M-V in C-PCM": 48.1}, "energy_without_thermal_terms_by_ωB97M-V_kJ_per_mol": -12.5, "centre": "Si2", "centre's_charge": 0.82, "centre's_neighbours": [{"atoms": "Si2–H3", "group": "H, which leaves", "length_ang": 1.523, "bond_order": 0.85, "charge": -0.24}, {"atoms": "Si2–C1", "group": "CH₃", "length_ang": 1.879, "bond_order": 0.88, "charge": -0.88, "angle_from_the_leaving_atom": 101}, {"atoms": "Si2–O4", "group": "O(O)", "length_ang": 2.35, "bond_order": 0.16, "charge": -0.54, "hydrogen_bonds_accepted": 2, "angle_from_the_leaving_atom": 175}, {"atoms": "Si2–H12", "group": "H", "length_ang": 1.486, "bond_order": 0.93, "charge": -0.18, "angle_from_the_leaving_atom": 100}, {"atoms": "Si2–H13", "group": "H", "length_ang": 1.493, "bond_order": 0.91, "charge": -0.19, "angle_from_the_leaving_atom": 99}]}, {"point": "intermediate 1", "what": "an adduct", "molecules": "SiCH₇O₂⁻ + 3 H₂O", "free_energy_at_25_C_kJ_per_mol": {"ωB97M-V": 44.1, "PBE0-D3(BJ)": 46.6, "r²SCAN-D4": 42.3, "LC-ωPBE-D3(BJ)": 51.1, "CCSD(T)": 47.8, "ωB97M-V in C-PCM": 38.3}, "energy_without_thermal_terms_by_ωB97M-V_kJ_per_mol": -19.7, "centre": "Si2", "centre's_charge": 0.83, "centre's_neighbours": [{"atoms": "Si2–H3", "group": "H, which leaves", "length_ang": 1.544, "bond_order": 0.82, "charge": -0.28}, {"atoms": "Si2–C1", "group": "CH₃", "length_ang": 1.887, "bond_order": 0.85, "charge": -0.88, "angle_from_the_leaving_atom": 98}, {"atoms": "Si2–O4", "group": "O(O)", "length_ang": 2.114, "bond_order": 0.25, "charge": -0.52, "hydrogen_bonds_accepted": 2, "angle_from_the_leaving_atom": 176}, {"atoms": "Si2–H12", "group": "H", "length_ang": 1.492, "bond_order": 0.92, "charge": -0.19, "angle_from_the_leaving_atom": 97}, {"atoms": "Si2–H13", "group": "H", "length_ang": 1.502, "bond_order": 0.9, "charge": -0.2, "angle_from_the_leaving_atom": 96}]}, {"point": "saddle 2", "what": "Between the two ends of its descents, H3–O4 forms, Si2–H3 breaks, O4–O5 breaks and H16 moves from O6 to O5.", "unstable_mode_per_cm": "652i", "that_mode_mostly_changes": ["H3–O4", "O4–O5"], "free_energy_at_25_C_kJ_per_mol": {"ωB97M-V": 101.0, "PBE0-D3(BJ)": 86.9, "r²SCAN-D4": 56.5, "LC-ωPBE-D3(BJ)": 124.1, "CCSD(T)": 88.9, "ωB97M-V in C-PCM": 94.0}, "energy_without_thermal_terms_by_ωB97M-V_kJ_per_mol": 39.7, "centre": "Si2", "centre's_charge": 0.99, "centre's_neighbours": [{"atoms": "Si2–H3", "group": "H, which leaves", "length_ang": 1.628, "bond_order": 0.53, "charge": -0.21}, {"atoms": "Si2–C1", "group": "CH₃", "length_ang": 1.884, "bond_order": 0.84, "charge": -0.9, "angle_from_the_leaving_atom": 100}, {"atoms": "Si2–O4", "group": "O(O)", "length_ang": 1.763, "bond_order": 0.56, "charge": -0.56, "hydrogen_bonds_accepted": 1, "angle_from_the_leaving_atom": 62}, {"atoms": "Si2–H12", "group": "H", "length_ang": 1.516, "bond_order": 0.85, "charge": -0.23, "angle_from_the_leaving_atom": 91}, {"atoms": "Si2–H13", "group": "H", "length_ang": 1.522, "bond_order": 0.8, "charge": -0.27, "angle_from_the_leaving_atom": 152}], "other_changing_bonds": [{"atoms": "H3–O4", "length_ang": 1.743, "bond_order": 0.21}, {"atoms": "O4–O5", "length_ang": 1.683, "bond_order": 0.73}]}, {"point": "the products' complex", "molecules": "SiCH₅O⁻ + 4 H₂O", "free_energy_at_25_C_kJ_per_mol": {"ωB97M-V": -411.6, "PBE0-D3(BJ)": -409.5, "r²SCAN-D4": -412.3, "LC-ωPBE-D3(BJ)": -410.1, "CCSD(T)": -424.0, "ωB97M-V in C-PCM": -414.3}, "energy_without_thermal_terms_by_ωB97M-V_kJ_per_mol": -476.5, "centre": "Si2", "centre's_charge": 1.22, "centre's_neighbours": [{"atoms": "Si2–H3", "group": "H(O), which leaves", "length_ang": 4.296, "bond_order": 0, "charge": 0.4}, {"atoms": "Si2–C1", "group": "CH₃", "length_ang": 1.873, "bond_order": 0.82, "charge": -0.92}, {"atoms": "Si2–O5", "group": "O", "length_ang": 1.618, "bond_order": 0.89, "charge": -1.03, "hydrogen_bonds_accepted": 3}, {"atoms": "Si2–H12", "group": "H", "length_ang": 1.501, "bond_order": 0.86, "charge": -0.23}, {"atoms": "Si2–H13", "group": "H", "length_ang": 1.501, "bond_order": 0.86, "charge": -0.23}]}], "barrier": {"at_25_C_kJ_per_mol": {"ωB97M-V": 101.0, "PBE0-D3(BJ)": 86.9, "r²SCAN-D4": 56.5, "LC-ωPBE-D3(BJ)": 124.1, "CCSD(T)": 88.9, "ωB97M-V in C-PCM": 94.0}, "range_over_the_methods_kJ_per_mol": 67.6, "that_range_as_percent_of_ωB97M-V's_barrier": 67, "by_ωB97M-V_it_runs": "from the separate reactants to saddle 2", "its_parts_by_ωB97M-V_kJ_per_mol": {"energy_in_a_vacuum": -10.5, "the_continuum": 50.2, "zero_point_energy": 7.8, "thermal_enthalpy": -3.9, "minus_T_times_entropy": 57.4}, "the_same_rise_by_the_structures'_B3LYP-D4_kJ_per_mol": 101.4}, "rates": [{"celsius": 25, "barrier_by_ωB97M-V_kJ_per_mol": 101.0, "log10_of_the_rate_per_second_with_1_mol_per_L_of_etchant": {"ωB97M-V": -4.9, "PBE0-D3(BJ)": -2.4, "r²SCAN-D4": 2.9, "LC-ωPBE-D3(BJ)": -8.9, "CCSD(T)": -2.8, "ωB97M-V in C-PCM": -3.7}, "log10_of_the_dilute_rate_constant_from_the_separate_reactants_by_ωB97M-V_L_per_mol_s": -4.9}, {"celsius": 80, "barrier_by_ωB97M-V_kJ_per_mol": 111.1, "log10_of_the_rate_per_second_with_1_mol_per_L_of_etchant": {"ωB97M-V": -3.6, "PBE0-D3(BJ)": -1.5, "r²SCAN-D4": 3.0, "LC-ωPBE-D3(BJ)": -7.0, "CCSD(T)": -1.8, "ωB97M-V in C-PCM": -2.5}}], "net_reaction": {"about": "That bond's reaction with the neutral reagent, between separate molecules in the continuum with no explicit water, each at 1 mol/L but for water, which is pure. The path's own products may differ from these, as by taking up water. Against eight measured equilibria, ωB97M-V's net reactions are 28 kJ/mol (109%) too favourable for the four in which HF replaces a borate's OH, and 6 (47%) off on average for the rest.", "smiles": "C[SiH3] + OO >> C[SiH2]O + O", "free_energy_at_25_C_kJ_per_mol": {"ωB97M-V": -423.4, "PBE0-D3(BJ)": -416.5, "r²SCAN-D4": -419.3, "LC-ωPBE-D3(BJ)": -423.5, "CCSD(T)": -434.9, "ωB97M-V in C-PCM": -420.6}, "energy_without_thermal_terms_by_ωB97M-V_kJ_per_mol": -440.0}, "starts_in_the_search": 7902, "series": ["Si–H, with H or CH₃ on the centre, in which what changes is the number of CH₃ groups on the centre", "SiH₂(CH₃)–H with each etchant"], "structures_ang": {"the separate cluster": ["C 0.059 -0.837 -0.526", "Si -0.052 0.743 0.467", "H -0.906 -1.060 -1.009", "H 0.827 -0.749 -1.311", "H 0.325 -1.686 0.125", "H -0.410 1.898 -0.400", "H 1.245 1.055 1.125", "H -1.087 0.636 1.531"], "the reactants' complex": ["C -2.269 -0.937 -0.193", "Si -1.669 -1.189 1.557", "H -2.294 -2.394 2.167", "O 1.458 0.596 -0.348", "O 2.161 0.107 0.838", "O 1.055 -1.516 -1.854", "O -0.304 2.321 0.552", "O 3.283 2.029 -1.590", "H -3.359 -0.779 -0.210", "H -1.783 -0.059 -0.648", "H -2.039 -1.820 -0.811", "H -0.194 -1.388 1.600", "H -1.993 -0.021 2.418", "H 1.498 -0.467 1.259", "H 1.190 -0.706 -1.267", "H 0.153 -1.811 -1.666", "H -1.160 2.030 0.208", "H 0.358 1.644 0.198", "H 3.323 2.872 -1.116", "H 2.586 1.490 -1.098"], "saddle 1": ["C -1.931 -0.071 0.608", "Si -1.300 -1.837 0.714", "H -2.420 -2.506 1.499", "O 0.562 -0.896 -0.367", "O 1.667 -1.845 -0.326", "O 0.649 0.611 -2.580", "O 1.128 2.947 -0.978", "O 1.376 1.121 1.033", "H -1.414 0.530 -0.154", "H -3.010 -0.078 0.381", "H -1.803 0.426 1.585", "H -1.325 -2.647 -0.532", "H -0.157 -2.170 1.614", "H 1.510 -2.311 0.517", "H 0.826 1.479 -2.162", "H 0.631 -0.013 -1.801", "H 1.243 2.346 -0.197", "H 1.997 3.354 -1.112", "H 1.042 0.305 0.517", "H 0.728 1.255 1.741"], "intermediate 1": ["C -1.793 0.288 0.735", "Si -1.239 -1.517 0.752", "H -2.527 -2.120 1.350", "O 0.507 -0.767 -0.174", "O 1.352 -1.856 -0.628", "O 0.195 0.848 -2.234", "O 1.518 2.801 -0.683", "O 1.989 0.853 1.308", "H -2.276 0.529 1.696", "H -0.983 1.010 0.557", "H -2.552 0.424 -0.054", "H -0.308 -1.981 1.822", "H -1.242 -2.367 -0.486", "H 0.704 -2.475 -1.017", "H -0.755 1.017 -2.323", "H 0.271 0.198 -1.468", "H 1.753 2.201 0.060", "H 1.027 2.209 -1.296", "H 1.462 0.183 0.776", "H 2.898 0.520 1.308"], "saddle 2": ["C -1.656 0.522 -0.998", "Si -0.145 1.636 -0.849", "H 0.765 1.031 -2.056", "O 1.365 0.826 -0.432", "O 1.760 0.659 1.195", "O -0.357 -0.410 2.470", "O 1.492 -1.865 -0.955", "O -0.321 -2.786 0.981", "H -1.491 -0.410 -0.432", "H -2.549 1.014 -0.575", "H -1.868 0.249 -2.044", "H -0.385 2.906 -1.641", "H -0.300 2.253 0.533", "H 1.896 1.594 1.421", "H -1.138 0.122 2.259", "H 0.396 0.045 2.002", "H 1.183 -2.003 -1.862", "H 1.448 -0.886 -0.821", "H -0.396 -1.978 1.537", "H 0.300 -2.517 0.268"], "the products' complex": ["C 0.871 2.605 -0.452", "Si 0.438 1.517 1.010", "H 1.839 -2.536 0.754", "O 1.631 -1.998 1.531", "O 0.153 -0.021 0.596", "O -2.013 -2.146 -1.647", "O -2.177 -1.147 0.973", "O 0.427 -0.773 -1.904", "H 1.780 2.240 -0.959", "H 0.051 2.618 -1.190", "H 1.055 3.643 -0.126", "H -0.751 2.124 1.696", "H 1.561 1.616 2.001", "H 1.082 -1.236 1.173", "H -1.162 -1.701 -1.863", "H -2.169 -1.870 -0.715", "H -1.275 -0.697 0.876", "H -2.050 -1.820 1.658", "H 0.345 -0.436 -0.956", "H 0.362 0.019 -2.458"]}, "run_times": ["search by a learned potential (OrbMol-v2) plus a model of solvation, 2 runs (12 to 20 atoms): 329 to 1,222 s each on 16 vCPUs (AMD EPYC).", "convergence of saddles, with the descents to their ends, by B3LYP-D4 in C-PCM water, in PySCF, 3 runs (20 atoms): 571 to 1,013 s each on 4 vCPUs (AMD EPYC).", "relaxation of the lowest candidates by B3LYP-D4 in C-PCM water, in PySCF, 8 runs (3 to 20 atoms): 17 to 376 s each on 4 vCPUs (AMD EPYC, Intel Xeon).", "vibrations by B3LYP-D4 in C-PCM water, in PySCF, 5 runs (20 atoms): 193 to 350 s each on 16 vCPUs (AMD EPYC, Intel Xeon).", "def2-TZVPD single points in PySCF, in four functionals in SMD water, and in ωB97M-V also in C-PCM and a vacuum, 12 runs (3 to 20 atoms): 18 to 502 s each on 4 vCPUs (AMD EPYC, Intel Xeon).", "search by a learned potential (OrbMol-v2) plus a model of solvation, 4 runs (3 to 9 atoms): 10 to 60 s each on 4 vCPUs (AMD EPYC, Intel Xeon).", "vibrations by B3LYP-D4 in C-PCM water, in PySCF, 5 runs (3 to 12 atoms): 7 to 170 s each on 4 vCPUs (AMD EPYC, Intel Xeon)."]}